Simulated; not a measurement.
{"formula": "Sc2MgO", "space_group": "R3m", "property": "electric field gradients and quadrupole couplings", "method": {"name": "r²SCAN", "program": "dft", "known_error": "In our tests on 74 crystals, none a known magnet or with a U, 83 quadrupole couplings lay typically 10% from the measured ones, but small ones can be far off, and in four salts with nearly degenerate d orbitals Fe's Mössbauer splittings were mostly 1.6 to 3 times too large."}, "notes": ["The gradients are for atoms at rest. Vzz is the tensor's principal value of largest size. A coupling is the size of eQVzz/h, for the isotope's tabulated quadrupole moment Q (Stone, IAEA, INDC(NDS)-0833, 2021). A site's number counts its element's sites in the structure's order.", "The gradients are those of the magnetic state, whose order, uneven filling of the orbitals or slight distortion can give a site a gradient or an asymmetry that the structure's symmetry forbids. Where it makes a site's atoms differ, the largest is given. An NQR line leaves out the hyperfine field of that order, which would split it."], "caution": "Some of these results are doubtful; see the notes after them.", "values": {"sites": {"Sc1": {"Vzz_1e21_V_per_m2": 1.6, "asymmetry": 0.0, "Vzz_axis": "along c", "isotope": "45Sc", "quadrupole_coupling_size_MHz": 8.53, "highest_NQR_line_MHz": 1.83}, "Sc2": {"Vzz_1e21_V_per_m2": 0.84, "asymmetry": 0.0, "Vzz_axis": "along c", "isotope": "45Sc", "quadrupole_coupling_size_MHz": 4.46, "highest_NQR_line_MHz": 0.956}, "Mg": {"Vzz_1e21_V_per_m2": -1.82, "asymmetry": 0.0, "isotope": "25Mg", "quadrupole_coupling_size_MHz": 8.76, "highest_NQR_line_MHz": 2.63}, "O": {"Vzz_1e21_V_per_m2": -1.1, "asymmetry": 0.0, "isotope": "17O", "quadrupole_coupling_size_MHz": 0.68, "highest_NQR_line_MHz": 0.204}}}, "structure": {"cell": {"a": 3.216, "c": 23.285}, "sites": [["Sc", "3a", 0, 0, 0], ["Sc", "3a", 0, 0, 0.2289], ["Mg", "3a", 0, 0, 0.4462], ["O", "3a", 0, 0, 0.6154]], "relaxed_in": "r²SCAN", "starting_structure": "a calculated one from the Alexandria database"}, "ground_state": {"method": "r²SCAN", "program": "dft", "energy_above_hull_meV_per_atom": 92, "magnetic_order": "antiferromagnetic"}, "notes_on_the_results": {"notes": ["At Mg and O, a coarser mesh of k-points may change the gradient by up to a quarter, or by 0.04 × 10²¹ V/m² where it is small.", "The remaining notes are on the crystal's structure and ground state.", "Another structure of this formula, one from Alexandria in space group R-3m, lies 32 meV per atom below the crystal.", "DFT often gives a metal weak moments that the real one lacks, so this one's may not be real."]}, "run_times": {"this_property": ["r²SCAN single point with electric field gradients, 2 runs (8 atoms, spin-polarised): 34 s (3,125 k-points) and 36 s (1,600 k-points) on 16 vCPUs (AMD EPYC)."]}}